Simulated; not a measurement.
{"formula": "Li2VF5·H2O", "space_group": "P-1", "property": "refractive index and optical absorption", "method": {"name": "r²SCAN+U by independent particles, moved to HSE06's gap, without excitons, local fields, phonons or spin–orbit coupling", "program": "dft", "known_error": "We have no test on magnets, and in our tests on 54 other crystals with direct gaps over 1.2 eV, it missed the refractive index measured below the gap by 3% on average."}, "notes": ["In a magnet one shift for all transitions is crude, and those within an ion's own shell, which colour many such crystals, are missing.", "The onsets share the error of HSE06's gap. In our tests on seven magnetic oxides of Ti or V, HSE06's gap was 0.9 to 2.2 eV wider than the measured one.", "Coordinates of k are in the reciprocal axes of the conventional cell.", "The remaining notes are on the crystal's structure and ground state.", "In our tests on five chlorides and bromides, the gap in r²SCAN with a U was up to 1.5 eV too narrow. We have tested no fluoride, whose gap may be several eV too narrow.", "r²SCAN+U can choose the wrong magnetic order, or give one to a crystal that really has none."], "caution": "The crystal's structure or ground state is in some doubt; see the notes after the results.", "structure": {"cell": {"a": 5.199, "b": 5.736, "c": 7.783, "alpha": 86.65, "beta": 86.16, "gamma": 71.24}, "sites": [["Li", "2i", 0.172, 0.2768, 0.0412], ["Li", "2i", 0.2541, 0.1936, 0.4305], ["V", "2i", 0.2959, 0.7366, 0.2507], ["O", "2i", 0.469, 0.6357, 0.7102], ["H", "2i", 0.3123, 0.6699, 0.6376], ["H", "2i", 0.4011, 0.7141, 0.8198], ["F", "2i", 0.0592, 0.6069, 0.1342], ["F", "2i", 0.0915, 0.0929, 0.2238], ["F", "2i", 0.1085, 0.7012, 0.4669], ["F", "2i", 0.4657, 0.151, 0.6276], ["F", "2i", 0.4723, 0.7649, 0.0298]], "relaxed_in": "r²SCAN+U (U = 1 eV on V)", "starting_structure": "a calculated one from the Alexandria database"}, "values": {"refractive_index_at_long_wavelengths": 1.46, "electronic_permittivity": 2.12, "refractive_index_at_589_nm": 1.46, "refractive_index_at_589_nm_by_polarisation": {"at 42° from b": 1.43, "at 34° from a": 1.46, "at 24° from c": 1.5}, "birefringence_at_long_wavelengths": 0.065, "birefringence_at_589_nm": 0.068, "abbe_number": 72, "onset_of_direct_absorption_at_1_per_μm_eV": 3.81, "onset_above_band_gap_eV": 0.12, "onset_of_direct_absorption_at_10_per_μm_eV": 7.38, "direct_absorption_at_589_nm_per_μm": 0, "efficiency_of_an_ideal_solar_cell_0.5_μm_thick_by_direct_absorption_percent": 0.2}, "ground_state": {"method": "r²SCAN+U", "program": "dft", "energy_above_hull_meV_per_atom": 25, "magnetic_order": "ferromagnetic", "kind_of_order_is_decided_in_this_method": false}, "notes_on_the_results": {"notes": ["Every transition is moved up by 1.76 eV, which makes the least direct gap 3.71 eV, as in HSE06. That is also its band gap, to within 0.02 eV.", "The transition across r²SCAN+U's least direct gap, at the zone-boundary point k = (0, 0.5, 0), is forbidden or nearly so: its Kane energy 2|p|²/m is under 0.01 eV. No transition at that point up to 3.0 eV higher has a mean Kane energy of 1 eV.", "Some polarisation reaches 1 per μm at 3.77 eV, and each has done so by 7.06 eV. But they don't all reach it at once until 8.98 eV.", "Up to 11 eV, the mean ε₂, smoothed by 0.1 eV, has peaks of 0.72 at 7.8 eV and 2.5 at 10.6 eV.", "The remaining notes are on the crystal's structure and ground state.", "Started from a learned potential's guess instead, DFT relaxes the crystal into another form, with space group P-1 and 9.91 Å³ per atom, which is 5 meV per atom lower.", "The magnetic order is undecided, since the lowest states are too close to rank with confidence."]}, "run_times": {"this_property": ["HSE06 single point with band energies (22 atoms, 32 k-points, bands at 5 k-points, spin-polarised): 50 s on 16 vCPUs (Intel Xeon).", "r²SCAN+U single point with independent-particle optics (22 atoms, 168 k-points, 84-point k-mesh for the optics, 128 bands, k·p interpolation between the k-points, spin-polarised): 1.7 min on 16 vCPUs (Intel Xeon).", "r²SCAN+U single point with independent-particle optics (22 atoms, 168 k-points, 1 k-point for the optics, 40 empty bands, spin-polarised): 66 s on 16 vCPUs (Intel Xeon).", "Together these used 58 vCPU-minutes."]}}